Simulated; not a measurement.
{"formula": "Li2SrPbSb2", "space_group": "P-3m1", "property": "Bader charges", "method": {"name": "r²SCAN+rVV10, with Bader's analysis of the density", "program": "our DFT code", "known_error": "In our tests on over 100 crystals, our DFT code's and VASP's mean charges of an element differed by 0.01 e in the median, and by about 0.3 e at most, in perchlorates, where our DFT code's match a calculation with all the electrons."}, "notes": ["A Bader charge is not an oxidation state: in a salt it's usually smaller, and in an alloy it also counts how the atoms share the space.", "Our own script averages the atoms' charges, and gives any maximum of the density on a bond between two like atoms of a non-metal or metalloid to those atoms.", "The values leave out spin–orbit coupling.", "The remaining notes are on the crystal's structure and ground state.", "The ground state's two gaps alone don't show whether spin–orbit coupling has inverted the bands.", "Without spin–orbit coupling, the gap in r²SCAN+rVV10 of a compound of Pb, Bi or Po can be far wider than the real one, as it is in PbTe and Bi₂Te₃.", "With spin–orbit coupling a gap in r²SCAN+rVV10 is usually too narrow, unless the bands are inverted, so it needn't be nearer the real one than the gap without."], "structure": {"cell": {"a": 4.834, "c": 7.813}, "sites": [["Li", "2d", "1/3", "2/3", 0.3387], ["Sr", "1a", 0, 0, 0], ["Pb", "1b", 0, 0, 0.5], ["Sb", "2d", "1/3", "2/3", 0.7454]], "relaxed_in": "r²SCAN+rVV10", "starting_structure": "a calculated one from the Alexandria database"}, "values": {"mean_charges_e": {"Li": 0.87, "Sr": 1.42, "Pb": 0.15, "Sb": -1.65}, "mean_basin_volumes_Å3": {"Li": 4.0, "Sr": 21.3, "Pb": 30.1, "Sb": 49.4}}, "ground_state": {"method": "r²SCAN+rVV10", "program": "our DFT code", "energy_above_hull_meV_per_atom": 10, "magnetic_order": "none"}, "run_times": {"this_property": ["Our DFT code, r²SCAN+rVV10 single point with Bader charges (6 atoms, 288 k-points): 21 s on 4 vCPUs (Intel Xeon)."]}}